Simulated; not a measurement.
{"formula": "TlTeF5", "space_group": "Pnma", "property": "one free layer's structure and bands, and the energy to peel it off the crystal", "method": {"name": "r²SCAN+rVV10, with HSE06 for the gap that is marked so", "program": "dft", "known_error": "In our tests its exfoliation energies lay within the wide scatter of measurements for three crystals and 35% under the one measurement for a fourth, the gaps of 11 monolayers were on average a fifth narrower than tunnelling spectra give on a substrate (which itself narrows them), and the ionisation energies of three dichalcogenides were within 0.15 eV of the usual values on a substrate, so that with the narrow gaps their affinities came out 0.4 to 0.6 eV too large, while wide-gap BN's ionisation energy was 1.5 eV too small. Those tests were all without HSE06."}, "notes": ["X lies along the layer's a, and Y along its b.", "The layer's other figures leave out spin–orbit coupling.", "The shortest contact between the crystal's layers is F–F.", "The layer was relaxed with about 14 Å of vacuum between its images, keeping its symmetry, and wasn't tested for distortions or unstable vibrations. Its cell is converged to about 0.3% by its stress, with any steps made between relaxations in fixed cells.", "The space group and the ground state are the bulk crystal's, as are the sizes of the errors in the later notes, though their warnings about the method hold for the layer too.", "The remaining notes are on the crystal's structure and ground state.", "Without spin–orbit coupling, the gap in r²SCAN+rVV10 of a halide of Tl or Pb is typically about 10% too narrow.", "With spin–orbit coupling a gap in r²SCAN+rVV10 is usually too narrow, so it needn't be nearer the real one than the gap without."], "caution": "Some of these results are doubtful; see the notes after them.", "values": {"exfoliation_energy_meV_per_Å2": 22.6, "exfoliation_energy_meV_per_atom": 45, "layer_band_gap_eV": 5.22, "layer_gap_is_direct": false, "layer_least_direct_gap_eV": 5.43, "layer_valence_top_at": "a point 0.3 of the way from Γ to X", "layer_conduction_bottom_at": "X", "layer_band_gap_hse06_eV": 6.0, "layer_band_gap_with_spin_orbit_eV": 5.06, "layer_ionisation_energy_eV": 7.7, "layer_electron_affinity_eV": 2.47, "layer_magnetic_order": "none", "layer_thickness_between_outermost_nuclei_Å": 6.64, "layer_strain_when_freed_percent": {"least": -1.2, "greatest": 2.0}, "layer_spacing_in_the_crystal_Å": 8.28, "shortest_contact_between_layers_Å": 2.88}, "structure": {"free_layer": {"layer_group_in_its_standard_setting": "p2_1/m11", "cell": {"a": 4.558, "b": 6.228, "gamma": 90.0}, "columns": ["element", "x", "y", "height_Å"], "atoms": [["Tl", 0.8168, 0.25, -1.058], ["Tl", 0.1832, 0.75, 1.058], ["Te", 0.4626, 0.75, -2.718], ["Te", 0.5374, 0.25, 2.718], ["F", 0.7413, 0.5331, -3.318], ["F", 0.7413, 0.9669, -3.318], ["F", 0.2933, 0.5214, -1.536], ["F", 0.2933, 0.9786, -1.536], ["F", 0.7257, 0.75, -1.231], ["F", 0.2743, 0.25, 1.231], ["F", 0.7067, 0.0214, 1.536], ["F", 0.7067, 0.4786, 1.536], ["F", 0.2587, 0.0331, 3.318], ["F", 0.2587, 0.4669, 3.318]], "relaxed_in": "r²SCAN+rVV10"}, "bulk_crystal": {"cell": {"a": 16.563, "b": 6.104, "c": 4.615}, "sites": [["Tl", "4c", 0.0596, 0.25, 0.1858], ["Te", "4c", 0.3336, 0.25, 0.0358], ["F", "4c", 0.4262, 0.25, 0.7856], ["F", "8d", 0.0965, 0.5147, 0.7086], ["F", "8d", 0.1991, 0.5294, 0.2464]], "relaxed_in": "r²SCAN+rVV10", "starting_structure": "a measured one from the Crystallography Open Database"}}, "ground_state": {"method": "r²SCAN+rVV10", "program": "dft", "energy_above_hull_meV_per_atom": 0, "magnetic_order": "none"}, "notes_on_the_results": {"notes": ["Where the edges lie is less sure than the gap, since other valleys may come close.", "In HSE06, by the DFT code, at the same positions and without spin–orbit coupling, the layer's gap is 6.00 eV, indirect by 0.19 eV. The crystal's gap in HSE06 is 5.78 eV.", "In the DFT code's r²SCAN+rVV10, the layer's gap is 5.06 eV with spin–orbit coupling and 5.22 eV without."]}, "run_times": {"this_property": ["r²SCAN+rVV10 single point, 7 runs: from 8 s (14 atoms, 20 k-points, cell with vacuum) to 25 s (28 atoms, 40 k-points) on 4 vCPUs (AMD EPYC), summing to 2.2 min.", "r²SCAN+rVV10 single point, 4 runs (28 atoms, 40 k-points): 11 to 13 s each on 16 vCPUs (AMD EPYC), summing to 49 s.", "r²SCAN+rVV10 relaxation in a fixed cell, 5 runs (14 atoms, 20 k-points, cell with vacuum): from 10 s (5 steps) to 13 s (7 steps) on 16 vCPUs (AMD EPYC), summing to 56 s.", "r²SCAN+rVV10 single point with band energies, 6 runs (14 atoms, cell with vacuum): from 8 s (16 k-points, bands at 22 k-points) to 15 s (20 k-points, bands at 54 k-points) on 16 vCPUs (AMD EPYC), summing to 63 s.", "HSE06 single point with band energies, 2 runs (12 k-points): 20 s (14 atoms, bands at 4 k-points, cell with vacuum) and 27 s (28 atoms, bands at 6 k-points) on 16 vCPUs (AMD EPYC).", "r²SCAN+rVV10+SOC single point with band energies, 2 runs (14 atoms, 18 k-points, cell with vacuum): 17 s (bands at 16 k-points) and 23 s (with a search for the band edges over many further k-points) on 16 vCPUs (AMD EPYC).", "Together these used 77 vCPU-minutes."]}}